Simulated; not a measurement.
{"formula": "Li4Ni3Cr3Te2O16", "space_group": "Cm", "property": "relaxed structure and formation energy", "method": {"name": "r²SCAN+U (U = 2.4 eV on Ni and 1 eV on Cr)", "program": "dft", "known_error": "On oxides and halides with a U in our tests, it missed measured formation enthalpies by 0.03 eV per atom and volumes by 1% on average. Its competing phases and elements may have used any of our builds. Put on one zero, their energies agreed within 0.13 meV per atom in nine of ten, but about one magnetic run in fifty ended in another state."}, "notes": ["A learned potential took the relaxation's first steps, and DFT finished it. No distortion of lower symmetry was looked for, except any that an order of spins or orbitals brings, so the crystal may be unstable against one.", "The values with spin–orbit coupling rest on a further run, with no atom moved and the spins started along c. All the others leave it out.", "The hull is built from a list of measured and predicted phases of these elements, in the same method. Most of those were relaxed by a learned potential and then loosely by DFT, which in a few left the potential's cell as it was.", "The energies of the metals with a U, and of O₂, F₂ and Cl₂, each have a shift that is fitted to measured formation enthalpies.", "The states at the Fermi level are averaged over about 0.1 eV.", "A label such as Li1 counts that element's sites, in the structure's order.", "Our list of phases has no other structure of this formula, so none was compared.", "The relaxed crystal is itself among the listed phases, one from the Materials Project.", "r²SCAN+U can choose the wrong magnetic order, or give one to a crystal that really has none."], "caution": "Some of these results are doubtful; see the notes after them.", "values": {"formation_energy_eV_per_atom": -1.805, "energy_above_hull_meV_per_atom": 19, "band_gap_eV": 0.0, "states_at_fermi_level_per_eV_per_atom": 0.15, "unenhanced_sommerfeld_coefficient_mJ_per_K2_per_mol_of_atoms": 0.35, "density_g_per_cm3": 5.12, "volume_Å3_per_atom": 10.09, "magnetic_order": "ferrimagnetic", "kind_of_order_is_decided_in_this_method": false, "net_moment_μB_per_formula_unit": 1.43, "formation_energy_with_spin_orbit_eV_per_atom": -1.8, "band_gap_with_spin_orbit_eV": 0.0, "states_at_fermi_level_with_spin_orbit_per_eV_per_atom": 0.15, "dimensions_of_bonding": 3, "is_polar": true, "nearest_neighbours_Å": {"Li–O": 1.77, "Cr–O": 1.88, "Te–O": 1.9, "Ni–O": 1.93}, "neighbours": {"Li1, Li2 and Li3": "4 O at 1.77 to 2.05 Å [LiO₄ tetrahedron, uneven bonds, angles 95 to 122°]", "Li4": "4 O (1 at 1.90, 2 at 1.96 and 1 at 2.02 Å) [LiO₄ tetrahedron]", "Ni1 and Ni2": "6 O at 1.93 to 2.14 Å [NiO₆ octahedron, uneven bonds, angles 78 to 99°]", "Cr1 and Cr2": "6 O at 1.88 to 2.08 Å [CrO₆ octahedron, uneven bonds, angles 79 to 97°]", "Te1 and Te2": "6 O at 1.90 to 2.02 Å [TeO₆ octahedron, angles 80 to 96°]", "O1 and O4": "1 Te at 1.90 to 1.94 Å, 1 Li at 1.93 to 1.94 Å and 2 Ni at 2.06 to 2.08 Å", "O2 and O7": "2 Cr at 1.90 to 1.91 Å, 1 Li at 1.78 to 1.91 Å and 1 Ni at 1.96 Å", "O3 and O6": "1 Li at 2.02 to 2.05 Å, 1 Te at 1.99 to 2.02 Å and 2 Cr at 2.02 to 2.06 Å", "O5 and O8": "1 Cr at 1.88 to 1.89 Å, 1 Li at 1.77 to 1.90 Å and 2 Ni at 1.93 to 1.94 Å", "O9, O10, O11 and O12": "1 Te at 1.93 to 1.98 Å, 1 Li at 1.96 to 1.99 Å, 1 Cr at 1.99 to 2.08 Å and 1 Ni at 2.09 to 2.14 Å"}, "shortest_distances_of_other_pairs_Å": {"Li–Ni": 2.74, "Li–Cr": 2.75, "Ni–Cr": 2.85, "Ni–Ni": 2.86, "Cr–Cr": 2.87, "Li–Li": 3.44}, "lowest_mixture_of_other_formulas": [{"formula": "Cr2TeO6", "space_group": "P4_2/mnm", "share_of_atoms": 0.375, "formation_energy_eV_per_atom": -1.906}, {"formula": "Li4NiTeO6", "space_group": "C2", "share_of_atoms": 0.357, "formation_energy_eV_per_atom": -1.888, "structure_is_from": "OQMD"}, {"formula": "NiO", "space_group": "Fm-3m", "share_of_atoms": 0.155, "formation_energy_eV_per_atom": -1.234, "structure_is_from": "the Materials Project"}, {"formula": "Li2CrO4", "space_group": "R-3", "share_of_atoms": 0.083, "formation_energy_eV_per_atom": -2.08, "structure_is_from": "the Materials Project"}, {"formula": "Cr2O3", "space_group": "R-3c", "share_of_atoms": 0.03, "formation_energy_eV_per_atom": -2.375, "structure_is_from": "the Materials Project"}], "energy_above_that_mixture_meV_per_atom": 19}, "structure": {"cell": {"a": 10.144, "b": 5.852, "c": 9.523, "beta": 90.85}, "sites": [["Li", "2a", 0, 0, 0], ["Li", "2a", 0.0029, 0, 0.5049], ["Li", "2a", 0.3352, 0, 0.5811], ["Li", "2a", 0.6672, 0, 0.0795], ["Ni", "2a", 0.1689, 0, 0.2776], ["Ni", "4b", 0.0833, 0.256, 0.7778], ["Cr", "2a", 0.8269, 0, 0.7756], ["Cr", "4b", 0.4125, 0.2452, 0.2768], ["Te", "2a", 0.3291, 0, 0.0046], ["Te", "2a", 0.6636, 0, 0.5064], ["O", "2a", 0.1665, 0, 0.9026], ["O", "2a", 0.3381, 0, 0.3804], ["O", "2a", 0.4795, 0, 0.146], ["O", "2a", 0.5187, 0, 0.637], ["O", "2a", 0.6714, 0, 0.8798], ["O", "2a", 0.8279, 0, 0.3944], ["O", "2a", 0.9938, 0, 0.1867], ["O", "2a", 0.9937, 0, 0.6908], ["O", "4b", 0.0821, 0.2557, 0.3992], ["O", "4b", 0.2455, 0.2814, 0.6379], ["O", "4b", 0.2621, 0.2256, 0.1405], ["O", "4b", 0.4102, 0.2439, 0.8996]], "relaxed_in": "r²SCAN+U (U = 2.4 eV on Ni and 1 eV on Cr)", "before_relaxation": {"source": "a calculated one from the Materials Project", "space_group": "Cm", "cell": {"a": 10.258, "b": 5.917, "c": 9.629, "beta": 90.92}, "sites": [["Li", "2a", 0, 0, 0], ["Li", "2a", 0.0027, 0, 0.5049], ["Li", "2a", 0.3342, 0, 0.581], ["Li", "2a", 0.6655, 0, 0.0793], ["Ni", "2a", 0.1689, 0, 0.2772], ["Ni", "4b", 0.083, 0.2562, 0.7773], ["Cr", "2a", 0.8269, 0, 0.7759], ["Cr", "4b", 0.4125, 0.2454, 0.277], ["Te", "2a", 0.329, 0, 0.0046], ["Te", "2a", 0.6638, 0, 0.5065], ["O", "2a", 0.1659, 0, 0.9007], ["O", "2a", 0.3364, 0, 0.3812], ["O", "2a", 0.4801, 0, 0.1454], ["O", "2a", 0.5177, 0, 0.6373], ["O", "2a", 0.6689, 0, 0.8797], ["O", "2a", 0.8288, 0, 0.3955], ["O", "2a", 0.9951, 0, 0.1867], ["O", "2a", 0.995, 0, 0.6912], ["O", "4b", 0.0822, 0.2544, 0.3994], ["O", "4b", 0.245, 0.2794, 0.6378], ["O", "4b", 0.2605, 0.2261, 0.1398], ["O", "4b", 0.4107, 0.2444, 0.8996]]}}, "notes_on_the_results": {"notes": ["Through its 4 O, each Li shares edges with 0 to 2 Ni and 0 to 2 Cr, and corners with 1 to 5 Ni, 1 to 5 Cr and 3 Te. Through its 6 O, Ni1 shares edges with 1 Li, 4 Cr and 1 Te, and corners with 4 Li and 2 Te. Through its 6 O, Ni2 shares edges with 1 Li, 2 Ni, 2 Cr and 1 Te, and corners with 4 Li and 2 Te. Through its 6 O, Cr1 shares edges with 1 Li, 4 Ni and 1 Te, and corners with 4 Li and 2 Te. Through its 6 O, Cr2 shares edges with 1 Li, 2 Ni, 2 Cr and 1 Te, and corners with 4 Li and 2 Te. Through its 6 O, Te1 shares edges with 1 Ni and 2 Cr, and corners with 6 Li, 4 Ni and 2 Cr. Through its 6 O, Te2 shares edges with 2 Ni and 1 Cr, and corners with 6 Li, 2 Ni and 4 Cr.", "The formation energy is relative to bcc Li, Ni's fitted energy, Cr's fitted energy, trigonal Te and O₂'s fitted energy.", "The magnetic order is undecided, since the lowest states are too close to rank with confidence.", "Occupations of the d shells' natural orbitals, out of 1 for each spin, with U = 1 eV on Cr and 2.4 eV on Ni: Ni1, majority 1.00 × 3, 0.99, 0.96 and minority 0.99 × 3, 0.18, 0.13; Ni2, majority 1.00 × 3, 0.99, 0.93 and minority 1.00, 0.99 × 2, 0.20, 0.13; Cr1, majority 0.98 × 2, 0.84, 0.36, 0.29 and minority 0.28, 0.23, 0.12, 0.11, 0.08; Cr2, majority 0.98 × 2, 0.94, 0.34, 0.28 and minority 0.27, 0.22, 0.11, 0.10, 0.07.", "The electrons with a U may settle in several states, and this is the lowest that a search found in this cell.", "Its Fermi level lies about 0.5 eV below a gap of about 1.1 eV, with 1 hole between them for every 28 atoms.", "The crystal comes out as a metal with its U, which suits insulators: a U favours moments, and an order of charges or orbitals that would open a gap can be missed."]}, "run_times": {"relaxation_and_ground_state": ["The learned potential PET-OMat, first guess at the structure, which DFT may not use (28 atoms): 10 s on 4 vCPUs (AMD EPYC).", "r²SCAN+U single point, 59 runs: from 18 s (28 atoms, 96 k-points, light settings) to 4.1 min (28 atoms, 320 k-points, spin-polarised) on 16 vCPUs, summing to 64 min.", "r²SCAN+U single point, 2 runs (28 atoms, 16 k-points, spin-polarised, light settings): 27 to 38 s each on 4 vCPUs (Intel Xeon).", "r²SCAN+U search for the lowest filling of the orbitals, 2 runs (28 atoms, 15 k-points, spin-polarised, light settings): 2.2 to 8.6 min each on 4 vCPUs (Intel Xeon).", "r²SCAN+U relaxation, 7 runs (spin-polarised): from 76 s (28 atoms, 128 k-points, 6 steps) to 7.0 min (28 atoms, 128 k-points, 16 steps) on 16 vCPUs (Intel Xeon), summing to 28 min.", "r²SCAN+U single point with band energies, 2 runs (28 atoms, 320 k-points, spin-polarised): 87 s (bands at 10 k-points) and 2.7 min (bands at 232 k-points) on 16 vCPUs (Intel Xeon).", "r²SCAN+U single point with density of states (28 atoms, 75 k-points, 600-point k-mesh for the density of states, spin-polarised): 99 s on 16 vCPUs (Intel Xeon).", "r²SCAN+U+SOC single point with density of states (28 atoms, 75 k-points, 600-point k-mesh for the density of states): 3.7 min on 16 vCPUs (AMD EPYC).", "Together these used 28 vCPU-hours."]}}